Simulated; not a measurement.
{"formula": "Y3ScO6", "space_group": "Ia-3", "property": "doping limits", "method": {"name": "r²SCAN supercells of the charged native defects, at one k-point, corrected for their size, and set against HSE06's band edges", "program": "VASP 6.6.1, with our DFT code for the band edges and the permittivity, and pydefect 0.10.1 for the correction", "known_error": "Where two crystals' limits differed by 0.75 eV or more, the one with the lower value had reached the higher measured carrier density in 26 of 26 p-type pairs, mostly against three oxides, and 36 of 47 n-type ones, and in wide gaps the limits can be too hopeful by 0.7 eV or more."}, "notes": ["The limits are from vacancies of Y, Sc and O; interstitial Y, Sc and O; the antisites O on Y, O on Sc, Y on O and Sc on O. Net charges are in brackets, with any spin. With its electrons paired, each is taken at its usual charges, or, if it has none, at growing charges of both signs, up to one that is too great for it, and beyond 4 only as far as its ions' full charges lead. Unpaired electrons are tried where one of those states has a level for them. A listed state needn't be the defect's stable one anywhere in the gap, and at a high charge may include carriers that the host traps beside it. The supercell has 80 atoms, and its images lie 10.4 Å apart. There, at one mean-value k-point, away from Γ, VASP relaxed 81 defect structures with PBEsol, and then, with r²SCAN, each defect's best at each charge that it held. A relaxation stops, often at its first step in the second functional, once it is predicted to gain under 4 meV more in the first or 8 meV in the second, and that gain is counted. One that runs out of steps may have up to 50 meV left. The size correction (after Kumagai and Oba) uses a static permittivity of 14.5.", "A limit is the Fermi level at which the first of these native defects costs nothing, and says nothing of whether a dopant dissolves or is shallow.", "The remaining notes are on the crystal's structure and ground state.", "The gap in r²SCAN is typically 20 to 30% too narrow, by our tests."], "caution": "Some of these results are doubtful; see the notes after them.", "values": {"host_band_gap_eV": 5.37, "p_type_limit_above_valence_band_eV": 0.71, "n_type_limit_below_conduction_band_eV": -0.12, "growth_for_these_limits": "the best for each doping", "are_only_lower_bounds": true}, "structure": {"cell": {"a": 10.421}, "sites": [["Y", "24d", 0.2856, 0, 0.25], ["Sc", "8a", 0, 0, 0], ["O", "48e", 0.0921, 0.1357, 0.6277]], "relaxed_in": "r²SCAN", "starting_structure": "an ordered model of a disordered alloy, made by putting other elements into a structure from the Materials Project or the Crystallography Open Database and relaxing it with the learned potential PET-OMat"}, "ground_state": {"method": "r²SCAN", "program": "our DFT code", "energy_above_hull_meV_per_atom": 29, "magnetic_order": "none"}, "notes_on_the_results": {"notes": ["Aligned by the mean electrostatic potential, HSE06's valence-band top lies 0.73 eV below r²SCAN's, and its conduction-band bottom 0.30 eV above r²SCAN's, whose gap is 4.34 eV with the supercell's settings. The chemical potentials are bounded by the crystal's competing phases, calculated in our DFT code with r²SCAN at 0 K, and by O₂ at 1000 K and 1 bar, with free energies from CODATA and the NIST-JANAF tables. Any lower form of its own formula is ignored. These energies put the crystal 24 meV per atom above its competing phases of other formulas, which is within the functional's error, so it is taken as level with them, which narrows the chemical potentials' range or fixes them.", "p-type limit: 0.71 eV, counted from the valence-band top into the gap. With the Fermi level there, the O vacancy (2+) costs nothing. This is with chemical potentials, counted from the elements at 0 K, of −8.03 eV for Y, −7.99 eV for Sc and −1.10 eV for O, in equilibrium with O₂ gas at 1000 K and 1 bar, solid Sc₂O₃ from the Materials Project and solid Y₂O₃ from the Materials Project.", "In that growth, with the Fermi level at the valence-band top, the formation energies, in the order in which the donors would pin it, are −1.42 eV for the O vacancy (2+), −1.43 eV for interstitial Sc (3+), −1.46 eV for Sc on O (5+), −0.55 eV for interstitial Y (3+), 0.86 eV for Sc on O (4+, spin 1/2), 1.30 eV for Y on O (5+), 3.01 eV for Y on O (4+, spin 1/2), 2.28 eV for interstitial Sc (2+, spin 1/2), 2.88 eV for interstitial Y (2+, spin 1/2), 4.38 eV for Sc on O (3+), 1.64 eV for the O vacancy (+, spin 1/2), 5.93 eV for Y on O (3+), 4.57 eV for O on Y (2+, spin 3/2), 8.08 eV for Sc on O (2+, spin 1/2), 9.59 eV for Y on O (2+, spin 1/2), 5.39 eV for O on Y (+, spin 1), 6.42 eV for O on Sc (+), 12.41 eV for Sc on O (+, spin 1) and 14.01 eV for Y on O (+). Around the O vacancy (2+), its nearest Sc (at first 2.17 Å away) moves about 0.3 Å outwards, and its 3 nearest Y (at first 2.25 to 2.29 Å away) move about 0.2 Å outwards.", "n-type limit: −0.12 eV, counted from the conduction-band bottom into the gap, and so inside the band. Only with the Fermi level there would interstitial O (2−) cost nothing. In a gap this wide, the error in that edge leaves it open whether n-type doping is hindered. This is with chemical potentials, counted from the elements at 0 K, of −0.04 eV for Y, 0.00 eV for Sc and −6.43 eV for O, in equilibrium with elemental Sc, solid Sc₂O₃ from the Materials Project and solid Y₂O₃ from the Materials Project.", "In that growth, with the Fermi level at the conduction-band bottom, the formation energies, in the order in which the acceptors would pin it, are 0.23 eV for interstitial O (2−), 2.20 eV for the Sc vacancy (3−), 3.97 eV for O on Sc (5−), 4.03 eV for O on Y (5−), 2.74 eV for the Y vacancy (3−), 2.98 eV for Sc on O (3−), 4.54 eV for Y on O (3−), 3.04 eV for Sc on O (2−, spin 1/2), 6.50 eV for O on Sc (4−, spin 1/2), 6.91 eV for O on Y (4−, spin 1/2), 8.84 eV for O on Sc (3−), 6.12 eV for the Sc vacancy (2−, spin 1/2), 6.45 eV for the Y vacancy (2−, spin 1/2), 9.68 eV for O on Y (3−), 3.26 eV for Sc on O (−), 3.89 eV for interstitial O (−, spin 1/2), 4.76 eV for Y on O (−, spin 1), 12.71 eV for O on Sc (2−, spin 1/2), 12.94 eV for O on Y (2−, spin 1/2), 15.93 eV for O on Y (−) and 16.26 eV for O on Sc (−). Interstitial O (2−) has 6 Y at 2.48 Å and 6 O at 2.63 Å.", "HSE06 often falls short in a gap this wide. DD-RSH-CAM, a hybrid whose exact exchange follows the crystal's screening in r²SCAN, puts the band edges 6.7 eV apart, by our DFT code and without spin–orbit coupling. In oxides that is often 0.5 eV or more too wide. With its edges in place of HSE06's, the same defects would give a p-type limit of 1.69 eV and an n-type limit of 0.26 eV. In our tests on four oxides and nitrides, published n-type limits lay within about 0.2 eV of DD-RSH-CAM's, and three p-type ones between the two hybrids'.", "O on Y (3+), O on Sc (3+) and O on Sc (2+) are left out, since each doesn't hold that charge here, and takes electrons from the valence band or from distant atoms. Y on O (2−) is left out, since it doesn't hold that charge here, and gives electrons to the conduction band or to distant atoms. Whether a defect holds a charge was tested only in PBEsol or r²SCAN, so a state that is left out might be held with the Fermi level between r²SCAN's band edge and HSE06's. Both limits lie beyond r²SCAN's own band edges, so such a state could pin the Fermi level sooner.", "A separate study of Y on Sc found a state at a charge of −1 that isn't counted here. In the same growth it would put the n-type limit at 0.46 eV, so the one that is given may be too hopeful.", "The remaining notes are on the crystal's structure and ground state.", "The crystal lies 29 meV per atom above another structure of this formula, one built by analogy with a form of Ho₃ScO₆, in space group R-3."]}, "run_times": {"this_property": ["Our DFT code, r²SCAN single point (40 atoms, 3×3×3 k-mesh): 14 s on 4 vCPUs (Intel Xeon).", "Our DFT code, HSE06 single point with band energies (40 atoms, 2×2×2 k-mesh, bands at 1 k-point): 62 s on 16 vCPUs (AMD EPYC).", "Our DFT code, r²SCAN single point with band energies (40 atoms, 32 k-points, bands at 4 k-points): 19 s on 4 vCPUs (Intel Xeon).", "Our DFT code, r²SCAN DFPT Γ-point phonons, permittivity and Born charges with their ground state (40 atoms, 3×3×3 k-mesh, further k-points of its own for the field's response): 97 s on 16 vCPUs (AMD EPYC).", "pydefect, finite-size charge corrections, 131 runs: 1 to 3 s each on 4 vCPUs, summing to 4.9 min.", "Our DFT code, r²SCAN DFPT permittivity and Born charges with their ground state (40 atoms, 3×3×3 k-mesh, further k-points of its own for the field's response): 36 s on 16 vCPUs (AMD EPYC).", "Our DFT code, RPA@r²SCAN dielectric matrix at one q-point with its ground state (40 atoms, 1 k-point, 2,361 empty bands, 100 eV screening cutoff): 55 s on 16 vCPUs (AMD EPYC).", "Our DFT code, DD-RSH-CAM single point (40 atoms, 2×2×2 k-mesh): 84 s on 16 vCPUs (AMD EPYC).", "Our DFT code, DD-RSH-CAM's screened stand-in single point with band energies (40 atoms, 2×2×2 k-mesh, bands at 1 k-point): 2.3 min on 16 vCPUs (AMD EPYC).", "Its runs, timed or not, include those on the perfect crystal, and any on an element, but not those behind its hull of competing phases."]}}